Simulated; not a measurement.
{"formula": "Ca2AmSbO6", "space_group": "Pc", "property": "electric field gradients and quadrupole couplings", "method": {"name": "r²SCAN", "program": "dft", "known_error": "In our tests on 74 crystals, none a known magnet or with a U, 83 quadrupole couplings lay typically 10% from the measured ones, but small ones can be far off, and in four salts with nearly degenerate d orbitals Fe's Mössbauer splittings were mostly 1.6 to 3 times too large."}, "notes": ["The gradients are for atoms at rest. Vzz is the tensor's principal value of largest size. A coupling is the size of eQVzz/h, for the isotope's tabulated quadrupole moment Q (Stone, IAEA, INDC(NDS)-0833, 2021). A site's number counts its element's sites in the structure's order.", "Spin–orbit coupling is left out, which can move the gradients at and beside Am and Sb. In our tests it moved some heavy elements' by next to nothing, and Bi's in Bi₂Se₃ by over half.", "The gradients are those of the magnetic state, whose order, uneven filling of the orbitals or slight distortion can give a site a gradient or an asymmetry that the structure's symmetry forbids. Where it makes a site's atoms differ, the largest is given. An NQR line leaves out the hyperfine field of that order, which would split it.", "The remaining notes are on the crystal's structure and ground state.", "Nearly all the compounds of Am from which the hull is built are copies of like elements' compounds, so a missing competing phase is likelier than usual.", "A partly filled 5f shell has several states in r²SCAN, and a calculation can end in one that is up to 0.1 eV per atom above the lowest, with another gap and another ranking of the magnetic orders. In our tests against measurement, r²SCAN bound trivalent americium too weakly, by about 0.8 eV for each Am atom, and tetravalent by 0.4. So it can make americium divalent where it really isn't.", "The ground state's moments on americium are the spins alone, without the orbital moments that spin–orbit coupling brings. In trivalent americium, the usual kind, the orbital moment cancels the spin, so americium may really have no moment.", "r²SCAN puts the filled 5f levels of americium too high and the empty ones too low, so the real gap may be much wider than r²SCAN's, as it was by 1.5 to 2 eV in our tests of three dioxides.", "With spin–orbit coupling a gap in r²SCAN is usually too narrow, so it needn't be nearer the real one than the gap without.", "r²SCAN can choose the wrong magnetic order, or give one to a crystal that really has none."], "caution": "The crystal's structure or ground state is in some doubt; see the notes after the results.", "values": {"sites": {"Ca1": {"Vzz_1e21_V_per_m2": -3.06, "asymmetry": 0.25, "isotope": "43Ca", "quadrupole_coupling_size_MHz": 3.01, "highest_NQR_line_MHz": 0.642}, "Ca2": {"Vzz_1e21_V_per_m2": -1.28, "asymmetry": 0.51, "isotope": "43Ca", "quadrupole_coupling_size_MHz": 1.26, "highest_NQR_line_MHz": 0.263}, "Am": {"Vzz_1e21_V_per_m2": null}, "Sb": {"Vzz_1e21_V_per_m2": -2.55, "asymmetry": 0.69, "Vzz_axis": "towards a neighbouring O", "isotope": "121Sb", "quadrupole_coupling_size_MHz": 33.5, "highest_NQR_line_MHz": 9.35}, "O1": {"Vzz_1e21_V_per_m2": 6.68, "asymmetry": 0.22, "isotope": "17O", "quadrupole_coupling_size_MHz": 4.13, "highest_NQR_line_MHz": 1.23}, "O2": {"Vzz_1e21_V_per_m2": 6.52, "asymmetry": 0.64, "isotope": "17O", "quadrupole_coupling_size_MHz": 4.04, "highest_NQR_line_MHz": 1.13}, "O3": {"Vzz_1e21_V_per_m2": 7.14, "asymmetry": 0.34, "isotope": "17O", "quadrupole_coupling_size_MHz": 4.42, "highest_NQR_line_MHz": 1.3}, "O4": {"Vzz_1e21_V_per_m2": 6.91, "asymmetry": 0.28, "isotope": "17O", "quadrupole_coupling_size_MHz": 4.27, "highest_NQR_line_MHz": 1.26}, "O5": {"Vzz_1e21_V_per_m2": 6.7, "asymmetry": 0.22, "isotope": "17O", "quadrupole_coupling_size_MHz": 4.15, "highest_NQR_line_MHz": 1.23}, "O6": {"Vzz_1e21_V_per_m2": 6.53, "asymmetry": 0.65, "isotope": "17O", "quadrupole_coupling_size_MHz": 4.04, "highest_NQR_line_MHz": 1.13}}}, "structure": {"cell": {"a": 5.622, "b": 5.877, "c": 9.83, "beta": 124.46}, "sites": [["Ca", "2a", 0, 0.1974, 0], ["Ca", "2a", 0.2326, 0.2471, 0.746], ["Am", "2a", 0.4664, 0.306, 0.4916], ["Sb", "2a", 0.7323, 0.2479, 0.2455], ["O", "2a", 0.0788, 0.0767, 0.2992], ["O", "2a", 0.3931, 0.4245, 0.1975], ["O", "2a", 0.4995, 0.0386, 0.6774], ["O", "2a", 0.6145, 0.3027, 0.0155], ["O", "2a", 0.8427, 0.1916, 0.4755], ["O", "2a", 0.9728, 0.4689, 0.814]], "relaxed_in": "r²SCAN", "starting_structure": "a guess, made by putting other elements into another crystal's structure, with its cell estimated from like compounds, by learned potentials and a fit to DFT's volumes"}, "ground_state": {"method": "r²SCAN", "program": "dft", "energy_above_hull_meV_per_atom": 0, "magnetic_order": "ferromagnetic", "kind_of_order_is_decided_in_this_method": false}, "notes_on_the_results": {"notes": ["In 10²¹ V/m², Vzz comes out as −36.1 (asymmetry 0.46) at Am. That isn't given as a value, since the f shell may be partly filled, and this calculation can't be relied on for which of its orbitals are filled.", "By Löwdin's projections, Sb's p orbital along the axis of Vzz holds 0.60 electrons, and the two across it 0.60 each on average. These counts move charge from anions to cations, so they compare only between sites with like neighbours, and to about 0.03 electron. In our tests an imbalance of under 0.2 electron followed the gradient poorly.", "The remaining notes are on the crystal's structure and ground state.", "The magnetic order is undecided, since the lowest states are too close to rank with confidence."]}, "run_times": {"this_property": ["r²SCAN single point with electric field gradients (20 atoms, 192 k-points, spin-polarised): 2.8 min on 16 vCPUs (Intel Xeon).", "r²SCAN single point (20 atoms, 192 k-points, spin-polarised): 1.9 min on 16 vCPUs (Intel Xeon).", "Together these used 75 vCPU-minutes."]}}